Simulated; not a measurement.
{"formula": "C20H18CoN6O10", "space_group": "P-1", "property": "magnetic ordering temperature, exchange couplings and magnons", "method": {"name": "r²SCAN+rVV10 fit to collinear orders' energies, with a classical Monte Carlo", "program": "The DFT code and UppASD 6.0.2", "known_error": "On insulators in our tests, it came within a quarter of the measured ordering temperature for 8 of 17, and was mostly too high."}, "notes": ["These values belong to the calculated collinear order, which may well not be the real one, and another order would have others.", "The couplings are from the energies of collinear orders, with the relaxed crystal held. 14 runs were made, in cells of up to 110 atoms. The k-meshes have 12 to 20 points.", "The model leaves out anisotropy, which can hold a collinear order against a small gain.", "The Curie–Weiss temperature is much rougher than an ordering temperature, and can have the wrong sign where couplings compete.", "A coupling's neighbours are the number of such pairs that an atom of its first site has, on average.", "With the same couplings, quantum spins S would have mean-field and Curie–Weiss temperatures (S + 1)/S times as large as these classical ones.", "The remaining notes are on the crystal's structure and ground state.", "Without a U, the gap in r²SCAN+rVV10 of a compound with moments on an open d shell can be several times too narrow.", "r²SCAN+rVV10 can choose the wrong magnetic order, or give one to a crystal that really has none."], "caution": "Some of these results are doubtful; see the notes after them.", "values": {"curie_temperature_K": null, "mean_field_temperature_K": null, "curie_weiss_temperature_K": -0.098, "model_keeps_the_order": false, "magnon_bandwidth_meV": null, "mean_spins_with_what_they_induce_μB": {"Co": 3.0}, "chief_couplings": [{"pair": "Co–Co", "distance_Å": 4.89, "neighbours": 2, "J_meV": -0.01}, {"pair": "Co–Co", "distance_Å": 6.46, "neighbours": 2, "J_meV": 0.01}, {"pair": "Co–Co", "distance_Å": 6.7, "neighbours": 2, "J_meV": -0.01}]}, "structure": {"cell": {"a": 4.886, "b": 6.464, "c": 17.189, "alpha": 86.38, "beta": 86.69, "gamma": 70.77}, "sites": [["Co", "1a", 0, 0, 0], ["C", "2i", 0.0766, 0.7336, 0.1421], ["C", "2i", 0.0787, 0.0308, 0.5303], ["C", "2i", 0.1011, 0.3523, 0.905], ["C", "2i", 0.125, 0.9148, 0.6023], ["C", "2i", 0.1514, 0.514, 0.2775], ["C", "2i", 0.1774, 0.6786, 0.217], ["C", "2i", 0.1902, 0.2047, 0.5183], ["C", "2i", 0.2785, 0.9735, 0.6571], ["C", "2i", 0.3126, 0.9494, 0.1657], ["C", "2i", 0.3406, 0.2519, 0.5768], ["O", "2i", -0.004, 0.6141, 0.7407], ["O", "2i", 0.1607, 0.2625, 0.9722], ["O", "2i", 0.1866, 0.5058, 0.8762], ["O", "2i", 0.2613, 0.4962, 0.3404], ["O", "2i", 0.3701, 0.7833, 0.9484], ["N", "2i", 0.1638, 0.9031, 0.1111], ["N", "2i", 0.3253, 0.8181, 0.2301], ["N", "2i", 0.3863, 0.1382, 0.6453], ["H", "2i", 0.0446, 0.7798, 0.6171], ["H", "2i", 0.0769, 0.5739, 0.7952], ["H", "2i", 0.1682, 0.3016, 0.4638], ["H", "2i", 0.3166, 0.8835, 0.7132], ["H", "2i", 0.3312, 0.6574, 0.9278], ["H", "2i", 0.4156, 0.074, 0.1586], ["H", "2i", 0.433, 0.8227, 0.2828], ["H", "2i", 0.4315, 0.3845, 0.5695], ["H", "2i", 0.4535, 0.2641, 0.0212]], "relaxed_in": "r²SCAN+rVV10", "starting_structure": "a measured one from the Crystallography Open Database"}, "ground_state": {"method": "r²SCAN+rVV10", "program": "dft", "energy_above_hull_meV_per_atom": 166, "magnetic_order": "ferromagnetic", "kind_of_order_is_decided_in_this_method": false}, "notes_on_the_results": {"notes": ["They are fitted to E = −Σ J e·e over pairs of unit vectors, so a positive J favours parallel spins. There are 4 couplings, out to 17.2 Å, which take in those of longer bonds. Of the couplings, 1 is too small to tell from none, and taken as none. The fit has no separate term for one bond within that reach, at 9.30 Å, so its coupling is either missing or taken in by others. The fit misses the energies by 0.00 meV per spin, where those energies span 0.05 meV per spin.", "All of one atom's couplings add up to: Co −0.03 meV.", "Cooled in UppASD, the model ends in a spiral or canted state, 0.04 meV per spin below this order. In that state the Co–Co pairs at 4.89 Å that are parallel in this order have a mean cosine of −1.00, and the Co–Co pairs at 6.70 Å that are parallel in this order have a mean cosine of −1.00.", "In a classical Monte Carlo (UppASD) the cooled state orders at 0.11 K, against 0.23 K in mean field. Since that state isn't the collinear order that was calculated, neither of its temperatures is given as a value. In one direction its order has next to no stiffness, since its layers or chains are hardly coupled or since couplings cancel, and a lone layer or chain of such spins never quite orders. So the Monte Carlo's figure is only an estimate: the temperature at which the order spreads across the finite sample that was simulated, or across one of its layers. Whether and where the real crystal orders would depend on its anisotropy and on quantum fluctuations, which are left out.", "The remaining notes are on the crystal's structure and ground state.", "The magnetic order is undecided, since the lowest states are too close to rank with confidence."]}, "run_times": {"this_property": ["r²SCAN+rVV10 single point, 14 runs (110 atoms, spin-polarised): from 19 s (12 k-points) to 89 s (20 k-points) on 16 vCPUs, summing to 11 min.", "UppASD, classical Heisenberg Monte Carlo temperature scan with the model's ground state (1 spin and 3 couplings per cell, supercells of some thousands of spins): 60 s on 16 vCPUs (AMD EPYC).", "Together these used 3.3 vCPU-hours."]}}